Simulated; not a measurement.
{"formula": "PbIn4S7", "space_group": "Pmn2_1", "property": "orbital make-up of the electronic states", "method": {"name": "r²SCAN+rVV10, with Löwdin's projections of the states", "program": "our DFT code", "known_error": "In our tests on 61 crystals, our DFT code and VASP agreed within 0.05 eV on a centre and 1 point on a share nine times in ten, but another choice of orbitals often changes a share by 10 to 60% of itself, and typically moves a centre by 0.1 eV, or by 0.3 for an early metal's d and 0.7 for a metal's p."}, "notes": ["Our DFT code projects the states on free atoms' orbitals, made orthogonal by Löwdin's method, and our own script averages over energy, so counts and shares are approximate.", "A shell's centre is the mean energy of the middle 80% of its filled states, over all its element's atoms, and its marks are the means around their 10% and 90% points. Its count includes its share of the bonds, so a formally empty shell has one too.", "Energies are from the valence-band top, and states are counted down to −17 eV. A shell may have gaps between its marks, so its centre is a mean and needn't be a level. Weight in a distant band can pull a mark far out, and the centre too.", "The shares of the highest filled and the lowest empty state are means over any states that are degenerate with them. Those within 0.3 eV can differ, since a flatter band nearby can outweigh that state.", "The rest of the states lies in shells that aren't named, such as most elements' outer s, or in no orbital, as between the atoms.", "These states are calculated without spin–orbit coupling, which would split In 5p and Pb 6p.", "The remaining notes are on the crystal's structure and ground state.", "The gap in r²SCAN+rVV10 is typically 20 to 30% too narrow, by our tests.", "With spin–orbit coupling a gap in r²SCAN+rVV10 is usually too narrow, so it needn't be nearer the real one than the gap without."], "structure": {"cell": {"a": 15.83, "b": 6.664, "c": 6.165}, "sites": [["Pb", "2a", 0, 0.0022, 0], ["In", "4b", 0.1194, 0.3464, 0.4686], ["In", "4b", 0.2456, 0.822, 0.4726], ["S", "2a", 0, 0.1245, 0.5614], ["S", "4b", 0.1114, 0.6906, 0.5856], ["S", "4b", 0.1138, 0.3137, 0.0622], ["S", "4b", 0.2419, 0.8121, 0.0638]], "relaxed_in": "r²SCAN+rVV10", "starting_structure": "a calculated one from the Alexandria database"}, "values": {"filled_shells": {"Pb 6s": {"electrons_per_atom": 1.9, "centre_eV": -6.86, "lower_mark_eV": -8.5, "upper_mark_eV": -2.0}, "Pb 6p": {"electrons_per_atom": 1.4, "centre_eV": null, "lower_mark_eV": null, "upper_mark_eV": -0.9}, "In 5s": {"electrons_per_atom": 0.9, "centre_eV": -6.07, "lower_mark_eV": -12.5, "upper_mark_eV": -3.4}, "In 5p": {"electrons_per_atom": 1.5, "centre_eV": null, "lower_mark_eV": null, "upper_mark_eV": -1.4}, "S 3p": {"electrons_per_atom": 4.6, "centre_eV": -2.04, "lower_mark_eV": -4.8, "upper_mark_eV": -0.4}}, "shares_within_0.3_eV_of_the_valence_band_top_percent": {"S 3p": 93, "In 5p": 3, "Pb 6p": 1, "the rest": 3}, "shares_within_0.3_eV_of_the_conduction_band_bottom_percent": {"In 5s": 34, "S 3p": 28, "Pb 6p": 16, "In 5p": 6, "the rest": 15}, "shares_of_the_highest_filled_state_percent": {"S 3p": 97, "In 5p": 1, "the rest": 2}, "shares_of_the_lowest_empty_state_percent": {"In 5s": 47, "S 3p": 34, "Pb 6p": 3, "Pb 6s": 1, "the rest": 15}}, "ground_state": {"method": "r²SCAN+rVV10", "program": "our DFT code", "energy_above_hull_meV_per_atom": 76, "magnetic_order": "none"}, "notes_on_the_results": {"notes": ["Part of Pb 6p lies far down, among the s bands, which pull its lower mark down to −10.3 eV, and can pull its centre too, which comes out at −2.77 eV, so neither is given as a value.", "Part of In 5p lies far down, among the s bands, which pull its lower mark down to −12.5 eV, and can pull its centre too, which comes out at −5.45 eV, so neither is given as a value."]}, "run_times": {"this_property": ["Our DFT code, r²SCAN+rVV10 single point with density of states (24 atoms, 48 k-points, 324-point k-mesh for the density of states): 4.1 min on 16 vCPUs (Intel Xeon)."]}}